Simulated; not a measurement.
{"property": "adsorption energy", "adsorbate": "InCp", "adsorbate_name": "(cyclopentadienyl)indium", "adsorbate_formula": "C5H5In", "surface": "α-cristobalite SiO₂(101) with 4.9 single silanols per nm²", "series": ["Adsorption of compounds of In on α-cristobalite SiO₂(101) with 4.9 single silanols per nm², changing the ligands", "Adsorption of InCp on hydroxylated crystalline oxides, changing the oxide", "Adsorption of InCp on the metals, nitrides and oxides that meet in selective deposition, changing the surface"], "definition": "The energy of the slab with one adsorbate, less those of the relaxed clean slab and the free adsorbate, so that a negative one means binding. It has no zero-point, thermal or spin–orbit term.", "method": "Plane-wave PAW DFT, with a dipole correction and Gaussian smearing of 0.01 eV, extrapolated to none. r²SCAN+rVV10 relaxed the slabs at a cutoff of 570 eV with the Γ point. rev-vdW-DF2, RPBE-D3, HSE06-D3 and ωB97M-V are self-consistent single points on those structures, at 510 eV (570 for ωB97M-V). D3 is the dftd3 library's, with zero damping for RPBE and Becke–Johnson damping for HSE06. The free adsorbate is in a box, at Γ, relaxed from a conformer that the learned potential OrbMol chose. The DFT code's cutoffs are the middle of a smooth edge, and its single points have its search for lower electronic states. The slab's runs have no spin, and that with the adsorbate was tested for a magnetic state.", "slab": "The slab was cut from the bulk crystal, with two sheets of tetrahedra. Its lowest layers are held at the bulk's places, and their cut bonds are capped with H. Its top was annealed with the learned potential PET-MAD-S 1.6, and r²SCAN+rVV10 then chose among several forms. Its cell has 64 O, 32 Si and 16 H, and one adsorbate on one side, which is 0.61 per nm².", "search": "The learned potential PET-MAD with D3 and another learned potential proposed poses from 240 starts and 48 further moves. DFT took a few steps in 14 trials, and went on to relax 4. The search was for the whole molecule, and didn't look for its reactions, whose products may lie much lower. A further search with PET-MAD, from 80 more starts, let the molecule's ligands slip on its metal, and DFT's trials include its best whole poses. Starts were put in contact, so a barrier may lie between the gas and a structure here.", "known_errors": "Against 14 measured energies of small molecules on hydroxylated silica, r²SCAN+rVV10 failed our check. It missed them by 0.51 eV on average (95% of their mean), mostly binding too strongly, and changes between like cases by 0.30 eV (326%). The other methods' errors in the energies were 83% in rev-vdW-DF2, 78% in RPBE-D3, 101% in HSE06-D3 and 93% in ωB97M-V. All but one of those cases set a powder against the best site of a small patch of glass, which has deep hollows and strained Si. They leave out additions across a Si–O bond, by a rule made after the first results. On quartz, the one crystal, r²SCAN+rVV10's error was 5%. None of those adsorbates had In. In 76 adsorptions of molecules on silicon and, less often, its oxide and nitride, mostly weak ones, the mean differences from our values corrected to CCSD(T) were 8% (0.05 eV) for r²SCAN+rVV10, 10% for rev-vdW-DF2, 12% for ωB97M-V, 15% for RPBE-D3 and 17% for HSE06-D3. In 70 random cases, two searches that were at least as thorough as this one differed by over 0.05 eV in five (by up to 1.2 eV, or about 50%), and in a sixth only one of them found a minimum with the molecule whole. So a lower structure is missed in a few per cent or more. In 25 cases, 1.3 to 2 times the area moved the energy by 0.02 eV on average (1%), and 0.19 at most. In 27 cases on nine crystalline faces, a slab half as thick again moved it by 0.01 eV on average (1%) and 0.08 at most, but on rutile TiO₂(110) the thickness moved it by up to 0.3 eV (12%).", "adsorption_energy_eV": {"r²SCAN+rVV10": -0.64, "rev-vdW-DF2": -0.56, "RPBE-D3": -0.55, "HSE06-D3": -0.68, "ωB97M-V": -0.68}, "agreement": "The 5 functionals agree on the sign. They span 0.13 eV, or 20% of r²SCAN+rVV10's value.", "log10_of_the_desorption_rate_per_s": {"about": "Only an estimate, which takes the binding energy for the barrier. Its prefactor of 1e16 per second is assumed, and could be off by two or three powers of ten. Each 0.1 eV of error in the energy is about another, and r²SCAN+rVV10 mostly binds too strongly, so the true rate is probably higher, and may lie outside the range. A reaction may come first.", "150 °C": {"r²SCAN+rVV10": 8, "range_over_the_functionals": [8, 9]}, "300 °C": {"r²SCAN+rVV10": 10, "range_over_the_functionals": [10, 11]}}, "in_r²SCAN+rVV10": {"geometry": {"about": "A bond here is a distance within 0.4 Å of the sum of two covalent radii, or 0.3 Å with H.", "binding": "No atom of it is within bonding distance of the surface, and it has no ordinary hydrogen bond.", "pair_that_comes_nearest_to_a_bond_ang": {"adsorbate C to surface H": 2.3}, "height_of_its_lowest_C_over_the_outermost_O_ang": 0.77, "its_most_changed_bonds_free_and_adsorbed_ang": {"In–C": [[2.609, 2.671], [2.609, 2.663], [2.609, 2.582], [2.609, 2.624]]}, "largest_move_in_the_slab_but_for_H_ang": {"O": 0.38}, "shortest_distance_to_its_periodic_images_ang": 9.2}, "parts_of_the_energy_eV": {"straining_the_slab": 0.15, "straining_the_adsorbate": 0.01, "joining_the_two_in_those_shapes": -0.8}, "rVV10's_term_within_the_whole_eV": -0.28, "bader_charges_e": {"net_on_the_adsorbate's_atoms": 0.05}, "dipole_of_the_free_adsorbate_debye": 0.7, "shift_of_the_vacuum_level_on_adsorption_eV": -0.36, "structure": {"about": "In Å, from the slab's nearest atom, with z along the outward normal.", "cell_ang": [[12.857, 0.0, 0.0], [-2.052, 12.692, 0.0], [0.0, 0.0, 29.0]], "adsorbate": ["In -2.27 -2.66 2.79", "C -0.31 -2.40 1.06", "C 0.00 -1.45 2.05", "C -1.00 -0.44 2.03", "C -1.94 -0.78 1.01", "C -1.51 -1.99 0.41", "H 0.27 -3.28 0.81", "H 0.85 -1.47 2.71", "H -1.05 0.43 2.66", "H -2.81 -0.22 0.73", "H -2.00 -2.50 -0.40"], "nearest_atoms_of_the_slab": ["H 0.00 0.00 0.00", "O -2.64 -4.25 -2.18", "O -0.06 -4.16 -1.74", "O -3.76 -0.90 -1.74", "O -1.26 -0.78 -2.56", "Si -1.34 -5.14 -1.82", "O -5.12 -2.53 -0.28", "O 0.45 0.38 -0.77", "O -1.67 -5.84 -0.38", "Si -5.03 -1.90 -1.77", "Si -2.73 -0.14 -2.72", "O -2.59 1.42 -2.31", "O 1.08 -1.79 -2.23", "Si 0.26 -0.39 -2.20", "Si 0.96 -3.33 -2.69", "O -4.84 -3.05 -2.91", "Si -3.83 -4.25 -3.28"]}}, "orbital_levels_from_the_vacuum_eV": {"about": "A thin slab's edges differ from a thick crystal's, and may be those of either face. An empty level within 1.2 eV of the vacuum is left out.", "r²SCAN+rVV10": {"clean_slab_over_the_whole_zone": {"highest_filled": -8.31, "lowest_empty": -1.59}, "free_adsorbate": {"highest_filled": -5.86}, "with_the_adsorbate_on_the_mesh": {"highest_filled": -6.08, "lowest_empty": -1.26, "shares_of_those_on_the_adsorbate": [0.96, 0.24]}}, "HSE06": {"clean_slab_over_the_whole_zone": {"highest_filled": -9.17, "lowest_empty": -1.4}, "free_adsorbate": {"highest_filled": -6.25}, "with_the_adsorbate_on_the_mesh": {"highest_filled": -6.43, "shares_of_those_on_the_adsorbate": [0.96]}}}, "runs_below": "They are those on the slab with its adsorbate, and any that ran out of memory. The references' had like inputs, and are left out with their warnings. The first steps were stopped after six on purpose, which the DFT code can call a failure.", "run_times": ["relaxations with a learned potential, and not DFT (123 atoms): 46 s on one shared H100.", "search for poses with the learned potential PET-MAD-S 1.6.0 and D3, 2 runs (123 atoms): 1,473 to 2,038 s each on 16 vCPUs (AMD EPYC).", "r²SCAN+rVV10 first steps from several poses in the DFT code, 4 runs (123 atoms): 210 to 488 s each on 8 vCPUs (AMD EPYC).", "r²SCAN+rVV10 relaxation, 6 runs (123 atoms): 141 to 459 s each on 8 vCPUs (AMD EPYC).", "r²SCAN+rVV10 single point, 2 runs (123 atoms): 154 to 271 s each on 8 vCPUs (AMD EPYC).", "rev-vdW-DF2 and RPBE single points (123 atoms): 59 s on 8 vCPUs (AMD EPYC).", "HSE06 single point (123 atoms): 20 s on one H200.", "ωB97M-V single point (123 atoms): 20 s on one H200."]}